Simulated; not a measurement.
{"formula": "KLiAl2Cl8", "space_group": "R-3", "property": "effective masses", "method": {"name": "r²SCAN+rVV10 without spin–orbit coupling or phonons, as the bare bands' conductivity masses, averaged over each edge's carriers at 300 K", "program": "The DFT code and BoltzTraP2 26.3.1", "known_error": "We have no test on bands as narrow as its holes', whose masses depend strongly on the functional, and whose real carriers often hop as small polarons, while in our tests the electrons' masses of 12 semiconductors were 8% off HSE06's."}, "notes": ["A carrier's mass is the harmonic mean over directions.", "The distance to the next band is the least at one k-point, among the states within 0.1 eV of the edge.", "Coordinates of k are in the reciprocal axes of the conventional cell.", "The remaining notes are on the crystal's structure and ground state.", "The gap of a halide in r²SCAN+rVV10 is typically 25 to 35% too narrow, by our tests."], "values": {"electron_mass_mₑ": 0.45, "electron_masses_by_direction_mₑ": {"in the ab plane": 0.43, "along c": 0.47}, "electron_density_of_states_mass_mₑ": 0.44, "effective_density_of_conduction_states_at_300_K_per_cm3": 7.3e+18, "conduction_bottom_at": "Γ", "distance_to_the_next_conduction_band_eV": 1.1, "hole_mass_mₑ": 8.4, "hole_masses_by_direction_mₑ": {"in the ab plane": 10, "along c": 6.3}, "hole_density_of_states_mass_mₑ": 18, "effective_density_of_valence_states_at_300_K_per_cm3": 1.9e+21, "valence_top_at": "near k = (0.56, −0.37, 1.03)", "distance_to_the_next_valence_band_eV": 0.0}, "structure": {"cell": {"a": 6.192, "c": 26.499}, "sites": [["K", "3a", 0, 0, 0], ["Li", "3b", 0, 0, 0.5], ["Al", "6c", 0, 0, 0.2481], ["Cl", "6c", 0, 0, 0.329], ["Cl", "18f", -0.0049, 0.3286, 0.224]], "relaxed_in": "r²SCAN+rVV10", "starting_structure": "a calculated one from the Alexandria database"}, "ground_state": {"method": "r²SCAN+rVV10", "program": "dft", "energy_above_hull_meV_per_atom": 6, "magnetic_order": "none"}, "run_times": {"this_property": ["r²SCAN+rVV10 single point with band energies, 3 runs (12 atoms, 32 k-points): from 9 s (bands at 8 k-points) to 17 s (bands at 35 k-points) on 4 vCPUs (Intel Xeon), summing to 36 s.", "r²SCAN+rVV10 single point with band energies, 4 runs (12 atoms, 32 k-points): from 8 s to 24 s (both of those: bands at 320 k-points) on 16 vCPUs, summing to 53 s.", "BoltzTraP2, band interpolation and Boltzmann transport (12 atoms, 8 bands, 543 irreducible k-points): 20 s on 4 vCPUs (AMD EPYC).", "Together these used 18 vCPU-minutes."]}}